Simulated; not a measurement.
{"step": "O–H → H on another O, sought towards the channel's middle, in a cell of charge +1", "site": "one of the stack's own O atoms", "place": "2.1 Å into the amorphous InGaZnO₄ from interface 2, amorphous InGaZnO₄ over amorphous SiO₂", "stack": "amorphous SiO₂ on amorphous InGaZnO₄ (model 2)", "series": ["a proton's hop in amorphous InGaZnO₄, towards the channel's middle, in a stack of amorphous SiO₂ on amorphous InGaZnO₄ (model 2), by its depth at interface 2, amorphous InGaZnO₄ over amorphous SiO₂"], "model": "The clean cell has 245 atoms and is 11.0 × 11.0 Å in the plane. It repeats 14 Å of amorphous InGaZnO₄ and 13 Å of amorphous SiO₂, with no vacuum. The periodic stack has 14 Å of amorphous InGaZnO₄ and 13 Å of amorphous SiO₂, with two abrupt interfaces and no hydrogen. Both glasses were melted and quenched together, with walls to keep their cations from mixing, on the learned potential NEP89, and then annealed on the learned potential PET-MAD, while a restraint kept the layers from polarising along the normal. This one was chosen from 8 that r²SCAN relaxed, by their energies, gaps, built-in fields and odd coordinations. r²SCAN aged it by keeping whichever of 280 local disturbances lowered it, and relaxed its atoms and its period at a fixed area. It is one model of many possible local structures.", "method": "Plane-wave PAW DFT in our DFT code, with waves that fade out about a cutoff of 510 eV and end at 561, the one k-point (¼, ¼, ¼) and 0.01 eV of Gaussian smearing. A model of springs sketched routes for this step, with its possible partners and the sides from which they meet. A learned potential followed those, and proposed 4 routes. The meta-GGA r²SCAN took a single point at each one's top, and relaxed the ends of each, with all atoms free in a fixed lattice. It ran a climbing-image nudged elastic band of five inner images on 1 of them. The screened hybrid HSE06 then relaxed that route's ends and band again. The values in the double range-separated hybrid HISS are single points on HSE06's structures. A charge's periodic images are removed by this study's own solution of Komsa and Pasquarello's model for layered dielectrics. A band edge is the bulk's in the same functional, lined up by the potential in its layer. Every functional's start, top and end were solved with a search for lower electronic states. This is one step at one site of one model, and another mechanism can be lower. The energies have no vibrations, tunnelling or temperature.", "known_errors": "Against 10 measured activation energies of H₂'s reaction with dangling bonds and of the H's loss, with zero-point terms, HSE06 was 0.35 eV off on average (16% of their size). That missed our marks, but beat predicting no change between like cases. The others' mean misses were: HISS 0.36 eV (17%), r²SCAN 0.39 eV (18%). At the Si and Ge of a channel, its barriers counted from H₂ in the gas were on average 0.33 eV too low (21%), and its energies to free an H atom 0.48 eV too high (18%). Some of the measured barriers count from H₂ dissolved in the oxide, which could move that first error by 0.1 eV (6%) either way. Those are all in Si, SiGe, SiC or SiO₂, and no other material's, passivant's or step's energy was checked. In 162 cases drawn at random, a wider search from another seed found a top over 0.1 eV lower in r²SCAN for 11, by up to 1.05 eV (65% of its barrier). In 124 cases, VASP's r²SCAN barrier on the same structures differed by 0.01 eV on average (0.9%).", "notes": ["In HSE06 and r²SCAN the program warned that an end may lie above its minimum, which would make the barrier from it too low.", "In r²SCAN another route's start, with the reactants placed otherwise, lies 0.19 eV under this one's, so the barrier from there is that much higher.", "The two paths differ in whether In22–O92, Zn45–O63 and In27–O63 change, so some of the functionals' spread may come from that."], "conventions": "The reaction energy is the end's less the start's. Each is this route's own local minimum, with the reactants or the products side by side, and their lowest form can lie well under it. Atoms keep their numbers in the clean stack, but for added ones and the site's own H, which follow those, and z runs across the layers. Each near atom is given in one periodic image, so a bond may cross the cell's edge. An IAO charge is an atom's charge in our DFT code's intrinsic atomic orbitals. This thin cell's gap is wider than the bulk's, so it can hold a carrier on atoms that it would leave in a thick layer.", "bonds_in_HSE06": {"broken": ["Ga2–O84", "Ga2–O231", "In22–O92", "Zn45–O63", "Zn53–O73", "Zn53–O227", "O68–H246"], "formed": ["Ga2–O227", "In27–O63", "Zn53–O68", "Zn53–O92", "Zn53–O139", "O84–H246"]}, "barrier_eV": {"HSE06": 0.67, "HISS": 0.83, "r²SCAN": 0.62}, "reverse_barrier_eV": {"HSE06": 1.7, "HISS": 1.97, "r²SCAN": 1.58}, "reaction_energy_eV": {"HSE06": -1.02, "HISS": -1.14, "r²SCAN": -0.97}, "agreement_of_the_functionals": {"spread_of_the_barrier": "0.21 eV, or 31% of HSE06's barrier", "all_give_the_reaction_energy_one_sign": true}, "paths": {"HSE06": {"distance_along_it_angstrom": [0.0, 1.39, 3.21, 4.47, 5.55, 6.83, 7.97], "uncorrected_energy_eV": [0.0, 0.01, 0.68, 0.06, -0.25, -0.47, -0.95], "lengths_angstrom": {"Ga2–O84": [2.03, 2.14, 2.61, 2.87, 2.81, 2.93, 3.2], "Ga2–O227": [3.41, 3.71, 3.55, 3.47, 3.05, 2.47, 1.86], "Ga2–O231": [1.95, 2.01, 1.99, 1.94, 1.92, 2.13, 3.1], "In22–O92": [2.31, 2.3, 2.26, 2.27, 2.3, 2.47, 2.64], "In27–O63": [2.77, 2.76, 2.52, 2.51, 2.5, 2.44, 2.43], "Zn45–O63": [2.23, 2.25, 2.51, 2.54, 2.52, 2.59, 2.6], "Zn53–O68": [2.52, 2.21, 2.01, 1.98, 2.04, 2.13, 2.14], "Zn53–O73": [1.99, 2.0, 2.09, 2.14, 2.27, 3.09, 3.39], "Zn53–O92": [3.05, 3.25, 3.23, 3.21, 3.02, 2.18, 2.01], "Zn53–O139": [3.07, 3.13, 3.07, 2.95, 2.81, 2.34, 2.05], "Zn53–O227": [1.83, 1.86, 1.92, 1.93, 1.91, 2.02, 2.59], "O68–H246": [0.97, 0.97, 1.22, 2.38, 2.68, 2.78, 2.77], "O84–H246": [2.63, 2.61, 1.18, 0.99, 1.0, 1.02, 1.03]}}, "r²SCAN": {"distance_along_it_angstrom": [0.0, 1.27, 3.08, 4.23, 5.25, 6.49, 7.68], "uncorrected_energy_eV": [0.0, -0.01, 0.63, 0.11, -0.22, -0.4, -0.88], "lengths_angstrom": {"Ga2–O84": [2.04, 2.13, 2.59, 2.87, 2.79, 2.93, 3.19], "Ga2–O227": [3.43, 3.71, 3.54, 3.48, 3.06, 2.5, 1.86], "Ga2–O231": [1.96, 2.01, 2.0, 1.94, 1.92, 2.11, 3.1], "Zn53–O68": [2.5, 2.19, 2.01, 1.98, 2.03, 2.09, 2.13], "Zn53–O73": [1.98, 1.99, 2.09, 2.13, 2.27, 3.01, 3.4], "Zn53–O92": [3.08, 3.26, 3.21, 3.2, 3.0, 2.24, 2.02], "Zn53–O139": [3.15, 3.18, 3.09, 2.99, 2.83, 2.35, 2.06], "Zn53–O227": [1.83, 1.86, 1.93, 1.93, 1.92, 2.01, 2.53], "O68–H246": [0.97, 0.97, 1.23, 2.28, 2.65, 2.76, 2.77], "O84–H246": [2.65, 2.66, 1.18, 0.98, 1.0, 1.03, 1.05]}}}, "hydrogen's_vibrations_in_r²SCAN": {"moving_atoms_with_all_others_held": ["H246"], "harmonic_modes_per_cm": {"start": [726, 987, 3425], "top": ["725i", 1408, 1452], "end": [1137, 1321, 2121]}, "zero_point_energy_to_add_eV": {"barrier": {"H": -0.141, "D": -0.1}, "reverse_barrier": {"H": -0.107, "D": -0.075}, "reaction_energy": {"H": -0.035, "D": -0.024}}}, "rates": {"about": "Estimates as (kT/h) exp(−barrier/kT), with any zero-point term above, and with no entropy or tunnelling. They are for atoms that already lie as at that end, so the supply of a reactant isn't in them. A barrier under 0.15 eV has none, nor has a path with no top between its ends, or an end that is held or that lies over a dip. The isotope ratio is from the harmonic partition functions of the modes above. An error of 0.1 eV is a factor of 18 at 125 °C, and of 6 at 400 °C.", "forward at 125 °C": {"log10_per_second": {"HSE06": 6.2, "HISS": 4.2, "r²SCAN": 6.9}, "spread_in_decades": 2.7, "rate_over_that_with_D_for_every_moving_H": 3.7}, "forward at 400 °C": {"log10_per_second": {"HSE06": 9.2, "HISS": 8.0, "r²SCAN": 9.6}, "spread_in_decades": 1.6, "rate_over_that_with_D_for_every_moving_H": 2.4}, "reverse at 125 °C": {"log10_per_second": {"HSE06": -7.2, "HISS": -10.7, "r²SCAN": -5.7}, "spread_in_decades": 5.0, "rate_over_that_with_D_for_every_moving_H": 2.6}, "reverse at 400 °C": {"log10_per_second": {"HSE06": 1.2, "HISS": -0.8, "r²SCAN": 2.1}, "spread_in_decades": 2.9, "rate_over_that_with_D_for_every_moving_H": 1.8}}, "electrons_in_HSE06": {"gap of amorphous InGaZnO₄, eV": 2.62, "start": {"iao_charges": {"H246": 0.34, "O68": -0.75, "O84": -0.79}}, "top": {"iao_charges": {"H246": 0.34, "O68": -0.94, "O84": -0.8}}, "end": {"iao_charges": {"H246": 0.36, "O68": -0.92, "O84": -0.74}}}, "ends_in_HSE06": {"start": [{"atom": "H246", "bonds_angstrom": {"O68": 0.971}}, {"atom": "O68", "bonds_angstrom": {"H246": 0.971, "Ga2": 2.069, "In31": 2.268, "In39": 2.369}, "bond_angles_degrees": [83.8, 96.5, 99.9, 108.0, 111.8, 139.3]}, {"atom": "O84", "bonds_angstrom": {"Ga2": 2.034, "In26": 2.074, "In38": 2.254, "In39": 2.282}, "bond_angles_degrees": [86.9, 98.7, 110.7, 117.3, 120.4, 124.2]}], "end": [{"atom": "H246", "bonds_angstrom": {"O84": 1.034}}, {"atom": "O68", "bonds_angstrom": {"Ga2": 1.892, "Zn53": 2.138, "In31": 2.174, "In39": 2.422}, "bond_angles_degrees": [88.2, 96.1, 106.5, 108.6, 121.9, 138.9]}, {"atom": "O84", "bonds_angstrom": {"H246": 1.034, "In26": 2.082, "In38": 2.25, "In39": 2.304}, "bond_angles_degrees": [98.5, 101.4, 107.0, 108.7, 112.4, 125.0]}]}, "near_atoms_in_HSE06_angstrom": {"start": {"H246": [0.5, 0.25, -1.4], "O84": [-0.2, -0.61, 0.98], "O68": [-0.39, 0.65, -1.36], "In39": [-1.54, -1.33, -0.73], "Ga2": [-0.86, 1.27, 0.55], "In26": [1.79, -1.03, 0.58], "Zn53": [1.45, 2.27, -0.77], "O73": [0.75, 1.99, 1.07], "O231": [-2.58, 0.38, 0.29], "O236": [0.03, -2.3, -1.66], "O139": [2.41, -0.59, -1.35], "Zn43": [1.32, -1.3, -2.84], "In38": [-0.3, -1.4, 3.08], "In31": [-1.16, 0.88, -3.48], "O101": [-2.22, -0.84, -2.82], "O227": [0.42, 3.25, -1.91], "In25": [1.92, 1.7, 2.84], "O228": [1.78, -3.01, 0.88], "O65": [-2.3, -0.47, 3.06], "O109": [0.2, 0.65, 3.67], "O124": [0.76, 0.17, -4.05], "O85": [-0.7, -3.29, 2.33], "O217": [-2.61, 2.12, -2.62], "O92": [2.95, 2.49, -3.42], "Zn45": [3.56, -3.81, 0.95], "In22": [1.62, 4.38, -3.25], "O63": [3.96, -2.81, 2.9], "In27": [-4.99, -4.64, 3.21]}, "top, those over 0.1 Å from the start": {"H246": [0.0, 0.0, 0.0], "O84": [-0.01, -0.7, 0.95], "O68": [-0.25, 0.62, -1.03], "In39": [-1.54, -1.27, -0.83], "Ga2": [-1.16, 1.64, 0.83], "In26": [1.94, -1.25, 0.57], "Zn53": [1.24, 1.96, -0.79], "O73": [0.59, 2.09, 1.19], "O139": [2.67, -0.71, -1.28], "Zn43": [1.37, -1.21, -2.68], "In31": [-0.89, 1.15, -3.2], "O101": [-2.1, -0.7, -2.82], "O227": [0.31, 3.05, -2.07], "O228": [1.82, -3.2, 0.93], "O109": [0.22, 0.59, 3.77], "O124": [0.87, 0.21, -3.95], "O217": [-2.62, 2.22, -2.59], "Zn45": [3.55, -4.03, 0.85], "In22": [1.62, 4.29, -3.3], "O63": [4.08, -2.88, 3.02]}, "end, those over 0.1 Å from the start": {"H246": [0.09, 0.32, 1.23], "O84": [0.02, -0.7, 1.08], "O68": [-0.17, 0.78, -1.49], "In39": [-1.45, -1.1, -0.65], "Ga2": [-0.28, 2.19, -0.24], "In26": [2.0, -1.07, 0.54], "Zn53": [1.87, 1.31, -1.82], "O73": [0.56, 1.72, 1.28], "O231": [-2.72, 0.33, 0.19], "O139": [2.49, -0.61, -1.45], "In38": [-0.23, -1.44, 3.19], "O227": [0.44, 3.44, -1.42], "O65": [-2.2, -0.44, 3.0], "O109": [0.25, 0.6, 3.85], "O92": [2.9, 2.23, -3.29], "Zn45": [3.54, -3.96, 0.81], "In22": [1.51, 4.46, -3.05], "O63": [4.15, -2.82, 3.06], "In27": [-5.09, -4.49, 3.18]}}, "run_times": ["r²SCAN relaxation in our DFT code (245 atoms): 64 s on 16 vCPUs (AMD EPYC).", "r²SCAN single point with a search for lower states in our DFT code, 4 runs (245 to 246 atoms): 119 to 185 s each on 16 vCPUs (AMD EPYC, Intel Xeon).", "sketches of the reaction's routes from a model of springs: 5 s on 2 vCPUs (AMD EPYC).", "searches for saddles and their ends with a learned potential, and not DFT (246 atoms): 48 s on one shared H100.", "r²SCAN single point in our DFT code, 4 runs (246 atoms): 62 to 90 s each on 16 vCPUs (AMD EPYC, Intel Xeon).", "r²SCAN relaxation of a reaction's end in our DFT code, 8 runs (246 atoms): 109 to 251 s each on 16 vCPUs (AMD EPYC, Intel Xeon).", "r²SCAN elastic band in our DFT code (246 atoms): 1,064 s on 16 vCPUs (AMD EPYC).", "HSE06 relaxation in our DFT code (245 atoms): 499 s on 16 vCPUs (AMD EPYC).", "HSE06 single point with a search for lower states in our DFT code, 2 runs (245 to 246 atoms): 36 s each on one H200.", "HSE06 relaxation of a reaction's end in our DFT code, 2 runs (246 atoms): 20 to 21 s each on one H200.", "HSE06 elastic band in our DFT code (246 atoms): 121 s on one H200.", "HSE06 single point with a search for lower states in our DFT code, 2 runs (246 atoms): 38 s each on one H100.", "HISS single point with a search for lower states in our DFT code, 3 runs (245 to 246 atoms): 61 to 75 s each on one H200.", "HISS single point with a search for lower states in our DFT code (246 atoms): 60 s on one H100.", "r²SCAN displacements of hydrogen in our DFT code, 3 runs (246 atoms): 167 to 239 s each on 16 vCPUs (AMD EPYC)."]}